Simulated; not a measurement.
{"formula": "CdIn2CrCl6", "space_group": "I4/m", "property": "magnetic ground state among collinear orders", "method": {"name": "r²SCAN+U+rVV10 (U = 1 eV on Cr)", "program": "dft", "known_error": "On oxides and halides with a U in our tests, it told rightly whether a magnet has a net moment or is an antiferromagnet in 158 of 184, missed measured ordered moments by 0.3 μB on average, and gave an order to 10 of 11 that really have none. Its competing phases and elements may have used any of our builds. Put on one zero, their energies agreed within 0.13 meV per atom in nine of ten, but about one magnetic run in fifty ended in another state."}, "notes": ["The moments are spins alone, and a site's is that within a sphere whose radius is about 0.4 of its atom's shortest bond.", "In our tests on five chlorides and bromides, the gap in r²SCAN with a U was up to 1.5 eV too narrow."], "caution": "Some of these results are doubtful; see the notes after them.", "values": {"magnetic_order": "ferromagnetic", "kind_of_order_is_decided_in_this_method": true, "net_moment_μB_per_formula_unit": 4.0, "magnetisation_T": 0.18, "site_moments_μB": {"Cr": 3.43}, "list_of_orders": [{"order": "parallel spins", "energy_meV_per_magnetic_atom": 0}, {"order": "spins opposed in 1/4 of the Cr–Cr pairs at 6.89 Å and 1/4 at 7.24 Å", "energy_meV_per_magnetic_atom": 1.3}, {"order": "spins opposed in half of the Cr–Cr pairs at 6.89 Å and half at 7.24 Å", "energy_meV_per_magnetic_atom": 2.7}, {"order": "spins opposed in all of the Cr–Cr pairs at 6.89 Å and half at 7.24 Å", "energy_meV_per_magnetic_atom": 3.7}]}, "structure": {"cell": {"a": 6.89, "c": 10.701}, "sites": [["Cd", "2a", 0, 0, 0], ["In", "4d", 0, 0.5, 0.25], ["Cr", "2b", 0, 0, 0.5], ["Cl", "4e", 0, 0, 0.2397], ["Cl", "8h", 0.1999, 0.3266, 0]], "relaxed_in": "r²SCAN+U+rVV10 (U = 1 eV on Cr)", "starting_structure": "a calculated one from the Open Quantum Materials Database"}, "ground_state": {"method": "r²SCAN+U+rVV10", "program": "dft", "energy_above_hull_meV_per_atom": 27}, "notes_on_the_results": {"notes": ["By their coarse meshes of k-points, the list's energies can be several meV off.", "This is the lowest state found from five collinear starts. The list's distances and energies, per Cr, are from rougher runs with fewer k-points, on the structure relaxed from parallel spins. With the full k-points, and relaxed only where that promised a gain, the best other state of short period (spins opposed in half of the pairs at 6.89 Å and half at 7.24 Å) lies 2.7 meV per Cr higher. An order that turns over less often, as with two layers up and two down, or unevenly, as with one spin in four, lies closer to parallel spins, at +1.3 meV per Cr with the full k-points, but isn't counted as the best other state. The list leaves out further states, from +4.1 up.", "The electrons with a U may settle in several states, and this is the lowest that a search found in this cell."]}}